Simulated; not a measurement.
{"formula": "AlTi4N3", "space_group": "P6_3/mmc", "property": "the elastic constants, and the bulk, shear and Young's moduli", "method": {"name": "small strains, starting from the crystal as relaxed in LDA", "program": "our DFT code", "run_in": "LDA", "as_run": ["Our DFT code strained the relaxed crystal, in LDA."], "in_general": "The cell is strained slightly along each independent direction, its atoms are relaxed, and the elastic constants are read from the stresses, in the ground state's own method and magnetic order. The moduli are Hill's means for a dense polycrystal at 0 K. They say how a perfect crystal gives at first, and nothing of when it yields or breaks. Our DFT code, VASP or ABINIT gives the forces and stresses, and our own scripts fit the constants to them. Outside our DFT code they also relax the atoms, and they correct VASP's stress for its cutoff."}, "notes": ["Our DFT code strained the relaxed crystal, in LDA."], "values": {"bulk_modulus_in_GPa": 225, "shear_modulus_in_GPa": 168, "Young's_modulus_in_GPa": 403}, "structure": {"cell": {"a": 2.939, "c": 23.063}, "sites": [["Al", "2c", "1/3", "2/3", 0.25], ["Ti", "4e", 0, 0, 0.1541], ["Ti", "4f", "1/3", "2/3", 0.0538], ["N", "2a", 0, 0, 0], ["N", "4f", "1/3", "2/3", 0.6056]], "relaxed_in": "LDA", "starting_structure": "a measured one from the Crystallography Open Database"}, "notes_on_the_results": {"notes": ["Elastic constants in GPa (atoms relaxed under strains of about 2%, x along a and y in the plane of a and b): C₁₁ = 455, C₁₂ = 118, C₁₃ = 120, C₃₃ = 401, C₄₄ = 178.", "A polycrystal, by Hill's mean: bulk modulus 225 GPa, shear modulus 168 GPa, Young's modulus 403 GPa, Poisson's ratio 0.20."]}, "run_times": {"this_calculation": ["Our DFT code, LDA relaxation in a fixed cell for the elastic constants, 4 runs (16 atoms, 1,587 k-points): from 30 s (6 steps) to 94 s (5 steps) on 16 vCPUs, summing to 4.2 min."]}}